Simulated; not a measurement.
{"material": "I-42d SiO₂(001), distorted by relaxation, on Fm-3m TiC(100)", "what": "A dielectric film's permittivity, and the inverse capacitance of its ideal interface, calculated in r²SCAN+rVV10", "check_against_measurements": "The interface capacitance from this method failed its check against measurements, so it is only an ideal, abrupt interface's and shouldn't be taken for a real device's. On six measured capacitors it did worse than guessing, being about 60 m²/F too low for two of amorphous Al₂O₃, for which sapphire stood in, and from 7 too low to 9 too high for the others. The permittivities were far better than guessing, but also missed the bars that were set beforehand: the static one through a few crystals with soft modes, and the electronic one narrowly.", "cell": {"method": "Both lattices are from r²SCAN+rVV10 in VASP, and the electrode is strained to fit the film. This is the pair's smallest fit, whose faces needn't be those that would grow. The learned potential PET-MAD, with D3's dispersion, relaxed 32 placings and chose the endings and how the two lie. r²SCAN+rVV10 in our DFT code then relaxed the stack to 0.01 eV/Å, within any symmetry that it nearly had, and with the electrode's last 3 Å held where that potential left it. The DFT runs have no spin. It wasn't searched for unstable modes, and nothing tests whether the two would react.", "film": {"bulk_lattice_lengths_A": [4.886, 4.886, 7.298], "atoms": 72, "thickness_between_outer_atoms_A": 20.5, "plane_at_the_interface_before_relaxing": "2 O"}, "electrode": {"bulk_lattice_lengths_A": [4.326, 4.326, 4.326], "atoms": 50, "thickness_between_outer_atoms_A": 8.8, "plane_at_the_interface_before_relaxing": "5 Ti and 5 C", "strain_in_the_plane": "+1.0% and +1.0%"}, "shortest_distance_across": "1.88 Å, from the electrode's C to the film's Si"}, "warnings": ["Some of these results are doubtful; see the notes after them."], "with_frozen_ions": {"method": "r²SCAN+rVV10, with electrons and then holes drawn in by a charged sheet over the film. The ions are frozen.", "program": "our DFT code", "no_value": "The gate changed the filling of the film's own levels by more than our limit, which is 2% of the added carriers, with both electrons and holes. That says nothing of a real stack's leakage, since this functional's gaps are too narrow and the levels may belong to the film's cut faces."}, "bulk_crystal": {"method": "The dielectric response of the film's bulk crystal in r²SCAN+rVV10, along the film's normal, at 0 K and in a fixed cell", "program": "our DFT code", "known_error": "Against measurements, the electronic value was 5% too high on average (41 crystals). The static one was a median of 5% off (43), but up to 60% too high where a mode is soft, and over three times too high in rutile.", "pressure_at_this_lattice_GPa": -0.3, "static_permittivity": 4.02, "electronic_permittivity": 2.21}, "structure": {"about": "As relaxed above. The first 72 atoms are the film's.", "cell_in_the_plane_A": [[4.886, 4.886], [-4.886, 4.886]], "symbols": "O Si O O Si O O Si O O Si O O Si O O Si O O Si O O Si O O Si O O Si O O Si O O Si O O Si O O Si O O Si O O Si O O Si O O Si O O Si O O Si O O Si O O Si O O Si O O Si O Ti C Ti C Ti C Ti C Ti C Ti C Ti C Ti C Ti C Ti C Ti C Ti C Ti C Ti C Ti C Ti C Ti C Ti C Ti C Ti C Ti C Ti C Ti C Ti C Ti C", "positions_A": "0.15 4.82 35.93; 0.44 6.15 35.23; 1.68 2.75 35.59; -0.71 7.16 34.88; -2.29 7.22 34.37; 2.53 3.40 33.16; -2.65 5.76 33.78; 2.95 4.53 32.10; 4.14 4.00 31.17; -3.28 5.29 31.24; 0.47 -0.26 30.30; -0.17 5.94 29.64; -0.25 3.37 30.19; 0.09 2.44 28.91; 1.59 2.79 28.44; -0.77 7.62 27.73; 2.61 2.46 27.22; 2.32 3.38 25.94; -2.48 5.79 26.82; 2.81 4.57 24.97; 4.07 4.11 24.09; -3.33 5.32 24.36; 0.50 -0.21 23.33; -0.37 6.08 22.66; -0.35 3.45 22.89; 0.10 2.44 21.71; 1.55 2.96 21.20; -0.74 7.90 20.79; 2.72 2.62 20.15; 2.46 3.40 18.75; -2.14 5.92 19.90; 2.56 4.63 17.71; 3.90 4.38 16.76; -3.65 5.52 17.82; -4.23 4.66 16.57; -0.19 2.42 16.62; -0.67 2.44 37.05; 0.08 3.10 35.91; 1.88 6.56 34.79; -0.61 2.93 34.39; -1.87 2.24 33.73; -2.64 3.31 32.79; 3.47 5.85 32.86; -2.34 4.87 32.47; -0.79 5.12 32.08; 1.67 4.92 31.20; 0.13 4.83 30.77; -0.09 0.89 29.32; 1.10 8.29 29.45; 0.43 7.05 28.64; 1.59 6.38 27.74; -0.92 2.73 27.69; 2.76 7.01 26.81; -2.74 3.34 25.94; 3.29 5.85 25.84; -2.33 4.84 25.53; -0.81 4.93 25.00; 1.59 4.95 23.98; 0.03 4.84 23.62; 0.12 0.94 22.28; 1.14 8.29 22.56; 0.37 7.15 21.70; 1.48 6.35 20.83; -0.91 2.42 20.46; 2.56 6.98 19.79; -2.96 3.50 19.35; 2.76 5.98 18.54; -2.46 4.89 18.71; -1.12 4.71 17.83; 1.20 4.71 16.78; -0.33 4.00 16.62; 1.52 8.17 16.60; -1.99 6.11 6.10; -1.01 4.15 6.00; -1.01 4.16 8.17; -1.99 6.11 8.16; -1.99 6.10 10.32; -1.02 4.16 10.32; -1.01 4.14 12.48; -2.00 6.08 12.49; -1.95 6.16 14.53; -0.94 4.24 14.83; 0.94 5.13 6.10; 1.92 3.18 6.00; 1.92 3.18 8.17; 0.94 5.13 8.16; 0.94 5.13 10.32; 1.92 3.17 10.30; 1.88 3.17 12.44; 0.93 5.12 12.45; 1.00 5.18 14.53; 1.96 3.14 14.54; -2.97 3.18 6.10; 2.89 6.11 6.00; 2.90 6.11 8.17; -2.97 3.18 8.16; -2.96 3.18 10.32; 2.89 6.11 10.30; 2.91 6.13 12.45; -2.96 3.20 12.48; -3.00 3.10 14.74; 2.86 6.10 14.55; -0.04 2.20 6.10; -3.95 5.13 6.00; -3.94 5.13 8.17; -0.04 2.20 8.16; -0.04 2.20 10.32; -3.94 5.13 10.32; -3.94 5.10 12.48; -0.05 2.21 12.48; -0.03 2.16 14.70; -3.99 5.15 14.78; 3.87 4.15 6.10; -0.04 7.08 6.00; -0.04 7.09 8.17; 3.87 4.15 8.16; 3.87 4.16 10.31; -0.04 7.08 10.31; -0.02 7.10 12.44; 3.89 4.16 12.45; 3.78 4.11 14.52; -0.07 7.06 14.55"}, "notes_on_the_results": {"warnings": ["In the film's middle, bonds have changed by 0.00 Å rms and the spacing by −3.7%. So it is no longer quite the named crystal."]}, "run_times": ["structure search with the learned potential PET-MAD and D3 (122 atoms): 278 s on 16 vCPUs (AMD EPYC).", "r²SCAN+rVV10 relaxation of the stack in our DFT code (122 atoms): 1,417 s on 16 vCPUs (AMD EPYC).", "r²SCAN+rVV10 gating of the stack with frozen ions in our DFT code, 2 runs (122 atoms): 522 to 532 s each on 16 vCPUs (AMD EPYC).", "r²SCAN+rVV10 dielectric response of the bulk crystal in our DFT code (6 atoms): 30 s on 16 vCPUs (AMD EPYC)."]}